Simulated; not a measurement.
{"formula": "BaInBi2", "space_group": "C2/c", "property": "orbital make-up of the electronic states", "method": {"name": "r²SCAN+rVV10, with Löwdin's projections of the states", "program": "our DFT code", "known_error": "In our tests on 61 crystals, our DFT code and VASP agreed within 0.05 eV on a centre and 1 point on a share nine times in ten, but another choice of orbitals often changes a share by 10 to 60% of itself, and typically moves a centre by 0.1 eV, or by 0.3 for an early metal's d and 0.7 for a metal's p."}, "notes": ["Our DFT code projects the states on free atoms' orbitals, made orthogonal by Löwdin's method, and our own script averages over energy, so counts and shares are approximate.", "A shell's centre is the mean energy of the middle 80% of its filled states, over all its element's atoms, and its marks are the means around their 10% and 90% points. Its count includes its share of the bonds, so a formally empty shell has one too.", "Energies are from the Fermi level, and states are counted down to −17 eV. A shell may have gaps between its marks, so its centre is a mean and needn't be a level. Weight in a distant band can pull a mark far out, and the centre too.", "Densities of states are of both spins, and are converged to about 5%, except beside narrow peaks and in dips. Those at the Fermi level are averaged over about 0.1 eV, so beside a steep edge they take in its tail.", "The rest of the states lies in shells that aren't named, such as most elements' outer s, or in no orbital, as between the atoms. Most metals' empty p shells aren't projected on, so their neighbours' counts and shares take in part of that weight.", "The empty d shell of Ba is projected on for the shares, and not for the counts.", "The d shell of Ba is wide enough to take in part of the neighbours' states, so its weight at the Fermi level can be too high.", "These states are calculated without spin–orbit coupling, which would split Ba 5p, Bi 6p and In 5p."], "values": {"filled_shells": {"Ba 5p": {"electrons_per_atom": 6.0, "centre_eV": -14.43, "lower_mark_eV": -14.6, "upper_mark_eV": -14.1}, "In 5s": {"electrons_per_atom": 1.3, "centre_eV": -5.9, "lower_mark_eV": -9.9, "upper_mark_eV": -3.3}, "In 5p": {"electrons_per_atom": 2.1, "centre_eV": null, "lower_mark_eV": null, "upper_mark_eV": -1.2}, "Bi 6s": {"electrons_per_atom": 1.8, "centre_eV": -10.94, "lower_mark_eV": -11.9, "upper_mark_eV": -6.8}, "Bi 6p": {"electrons_per_atom": 3.7, "centre_eV": -2.51, "lower_mark_eV": -5.4, "upper_mark_eV": -0.9}}, "states_at_the_fermi_level_per_eV_per_atom": 0.35, "mean_states_per_eV_per_atom_in_ranges_from_the_fermi_level": {"−1.5 to 0 eV": 0.4, "−0.3 to 0 eV": 0.32, "0 to 0.3 eV": 0.37, "0 to 1.5 eV": 0.52}, "shares_at_the_fermi_level_percent": {"Bi 6p": 55, "Ba 5d": 20, "In 5p": 10, "In 5s": 5, "Bi 6s": 4, "the rest": 4}, "states_at_the_fermi_level_per_eV_per_atom_of_its_element": {"Ba 5d": 0.28, "In 5s": 0.076, "In 5p": 0.15, "Bi 6s": 0.029, "Bi 6p": 0.39}}, "structure": {"cell": {"a": 7.091, "b": 13.122, "c": 6.899, "beta": 118.63}, "sites": [["Ba", "4e", 0, 0.1357, 0.25], ["In", "4e", 0, 0.7236, 0.25], ["Bi", "8f", 0.1896, 0.3952, 0.1629]], "relaxed_in": "r²SCAN+rVV10", "starting_structure": "a calculated one from the Alexandria database"}, "ground_state": {"method": "r²SCAN+rVV10", "program": "our DFT code", "energy_above_hull_meV_per_atom": 42, "magnetic_order": "none"}, "notes_on_the_results": {"notes": ["Part of In 5p lies far down, among the s bands, which pull its lower mark down to −11.5 eV, and can pull its centre too, which comes out at −3.91 eV, so neither is given as a value.", "Within 1.5 eV of the Fermi level the density of states, per eV and atom and averaged over about 0.1 eV, is highest (0.96) at the lower end of that range. Within 1.5 eV of the Fermi level it is lowest (0.23) at −0.95 eV.", "The remaining notes are on the crystal's structure and ground state.", "Spin–orbit coupling takes the ground state's density of states at the Fermi level from 0.35 to 0.42 per eV per atom."]}, "run_times": {"this_property": ["Our DFT code, r²SCAN+rVV10 single point with density of states, 2 runs (8 atoms, 294 k-points, 1,584-point k-mesh for the density of states): 47 to 67 s each on 16 vCPUs (AMD EPYC).", "Of these, the runs added for the analysis of the shells (methods run: r²SCAN+rVV10) used 13 vCPU-minutes.", "Of these, the runs added for the analysis of the Fermi level (methods run: r²SCAN+rVV10) used 18 vCPU-minutes.", "A calculation may also rest on runs that weren't added for it."]}}